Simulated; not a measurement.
{"formula": "Sb4Se3S3", "space_group": "P2_1/m", "property": "large polarons", "method": {"name": "r²SCAN+rVV10, by Fröhlich's model and Feynman's solution of it, from the band masses, the Born charges and the vibrations at Γ, with the response to a field in r²SCAN", "program": "dft", "known_error": "In our tests on six simple semiconductors and halides, the electrons' coupling lay within 20% of the value that follows from measurements in five (listed by Devreese, arXiv:cond-mat/0004497) and was half of it in CuCl (whose measured phonon we took from memory), and holes, edges of d or f bands and compounds of Pb, Bi or Po weren't tested."}, "notes": ["Spin–orbit coupling is left out. Where an edge is made of the levels of Sb or Se, other than s levels, it can change that carrier's mass severalfold, and the other values change with the mass.", "Masses are in electron masses, at the polar phonons' energy from each band edge, and α is the Fröhlich coupling. The model leaves out short-range forces, which can trap a carrier whatever its α.", "Here k is in the reciprocal vectors of the cell that is given.", "The remaining notes are on the crystal's structure and ground state.", "Without spin–orbit coupling, a narrow gap in r²SCAN+rVV10 of a compound of Sb, Te, Hg or Tl can be too wide as well as too narrow."], "caution": "Some of these results are doubtful; see the notes after them.", "structure": {"cell": {"a": 11.366, "b": 3.913, "c": 11.876, "beta": 91}, "sites": [["Sb", "2e", 0.0246, 0.25, 0.3555], ["Sb", "2e", 0.4655, 0.25, 0.858], ["Sb", "2e", 0.6762, 0.25, 0.5312], ["Sb", "2e", 0.8296, 0.25, 0.0269], ["Se", "2e", 0.443, 0.25, 0.3698], ["Se", "2e", 0.697, 0.25, 0.2094], ["Se", "2e", 0.817, 0.25, 0.7128], ["S", "2e", 0.0586, 0.25, 0.8836], ["S", "2e", 0.1237, 0.25, 0.5415], ["S", "2e", 0.3784, 0.25, 0.0462]], "relaxed_in": "r²SCAN+rVV10", "starting_structure": "an ordered model of a disordered alloy, made by putting other elements into a structure from the Materials Project or the Crystallography Open Database and relaxing it with the learned potential PET-OMat"}, "values": {"electron_frohlich_coupling": 1.46, "electron_polaron_binding_meV": 31, "electron_polaron_mass_m_e": 0.66, "hole_frohlich_coupling": 1.6, "hole_polaron_binding_meV": 36, "hole_polaron_mass_m_e": 1.3, "mean_longitudinal_polar_phonon_meV": 22}, "ground_state": {"method": "r²SCAN+rVV10", "program": "dft", "energy_above_hull_meV_per_atom": 1, "magnetic_order": "none"}, "notes_on_the_results": {"notes": ["ε∞ is 12.35 and ε₀ is 61.8, and 1/ε∞ − 1/ε₀, as a mean over directions, is 0.0621. The longitudinal polar modes that screen most lie between 12 and 31 meV.", "Electrons, at the zone-boundary point k = (0.5, 0, 0): the conductivity mass is 0.43, and α uses ⟨√m⟩² = 0.78. Summed over the polar modes, α is 1.46, and with a mean phonon of 21 meV the length √(ħ/2mω) is 15.3 Å. The polaron is bound by 30.8 meV, and its mass is 0.66. With the band's anisotropy, the coupling adds to the polaron's mass, to first order, as α = 2.30 would in a round band. By direction and band, the masses run from about 0.17 to 4.1 or more, so one mass stands for them only roughly.", "Holes, at a point near k = (0.15, 0.02, −0.44): the conductivity mass is 0.92, and α uses ⟨√m⟩² = 1.0. Summed over the polar modes, α is 1.60, and with a mean phonon of 22 meV the length √(ħ/2mω) is 13.0 Å. The polaron is bound by 35.8 meV, and its mass is 1.3. With the band's anisotropy, the coupling adds to the polaron's mass, to first order, as α = 1.82 would in a round band. By direction and band, the masses run from about 0.50 to 1.8 or more, so one mass stands for them only roughly.", "Each band within 0.12 eV of an edge is calculated out to 0.4 Å⁻¹ from it, and interpolated smoothly between the calculated directions. The conductivity mass is from the carriers' mean squared speed in those bands, by Boltzmann's weights. Their kT is set to two fifths of the phonons' energy, so that a parabolic band's current would be carried at that energy.", "For the coupling and the range of masses, a band is taken as a parabola in each direction, which understates α and the polaron's mass where it flattens further out. Where it doesn't reach the phonons' energy, the parabola is fitted where it comes nearest to that, and is rough. In the coupling, a split-off band counts by its Boltzmann factor at 300 K, or is left out if it's over 0.04 eV away and flat in some direction. A polaron's mass is the conductivity mass times the factor that Feynman's whole solution gives for the ellipsoid that best fits its band.", "The lowest vibration at Γ, at 19 cm⁻¹, is too near zero to tell whether the crystal would distort.", "With so narrow a calculated gap, ε∞ and a light band's mass can be far off, and the polarons' values with them."]}, "run_times": {"this_property": ["r²SCAN+rVV10 finite-difference Γ-point phonons with their ground state, 2 runs (20 atoms): 5.5 min (48 k-points) and 16 min (162 k-points) on 16 vCPUs (AMD EPYC).", "r²SCAN DFPT permittivity and Born charges with their ground state (20 atoms, 48 k-points, 48-point k-mesh for the density and further k-points of its own for the field's response): 2.4 min on 16 vCPUs (AMD EPYC).", "r²SCAN+rVV10 single point with band energies, 3 runs (20 atoms, 20 k-points): from 9 s (bands at 10 k-points) to 52 s (bands at 393 k-points) on 16 vCPUs (AMD EPYC), summing to 84 s.", "r²SCAN+rVV10 single point with band energies (20 atoms, 20 k-points, bands at 1 k-point): 14 s on 4 vCPUs (AMD EPYC).", "Together these used 6.9 vCPU-hours."]}}